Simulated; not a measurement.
{"formula": "Th8In", "space_group": "I4/mmm", "property": "plasma frequency and Fermi velocity", "method": {"name": "r²SCAN", "program": "The DFT code and BoltzTraP2 26.3.1", "known_error": "In our tests on 28 metals, its plasma frequencies missed the measured ones by 13% in the median and were mostly too high, most of all in the magnets Fe and FeSn, at 1.7 and 2.6 times the measured."}, "notes": ["BoltzTraP2 interpolated the bands from 3458 irreducible k-points. The sums over the Fermi surface are at 300 K, without spin–orbit coupling. The plasma frequency is Drude's, unscreened. All electrons are taken to have one mean free path λ, which isn't calculated. Correlations that make electrons heavier are left out."], "values": {"plasma_frequency_eV": 4.3, "rms_fermi_velocity_1e5_m_per_s": 4.09, "resistivity_times_mean_free_path_1e-16_ohm_m2": 12.0, "lowest_plasma_frequency_eV": 4.29, "highest_plasma_frequency_eV": 4.3, "resistivity_times_mean_free_path_along_best_axis_1e-16_ohm_m2": 11.8, "resistivity_times_mean_free_path_along_worst_axis_1e-16_ohm_m2": 12.1}, "structure": {"cell": {"a": 10.816, "c": 4.889}, "sites": [["Th", "8h", 0.3359, 0.3359, 0], ["Th", "8i", 0.3297, 0, 0], ["In", "2a", 0, 0, 0]], "relaxed_in": "r²SCAN", "starting_structure": "a calculated one from the Alexandria database"}, "ground_state": {"method": "r²SCAN", "program": "dft", "energy_above_hull_meV_per_atom": 48, "magnetic_order": "none"}, "notes_on_the_results": {"notes": ["The plasma frequency is 4.29 eV in the ab plane and 4.30 along c, with a root mean square of 4.30. On their own k-mesh, these sums have 1.34 states per eV and atom at the Fermi level.", "The resistivity times λ is 12.1 × 10⁻¹⁶ Ω m² in the ab plane and 11.8 along c, with a harmonic mean of 12.0."]}, "run_times": {"this_property": ["r²SCAN single point with band energies (9 atoms, 160 k-points, bands at 42 k-points): 28 s on 4 vCPUs (Intel Xeon).", "r²SCAN single point with band energies, 11 runs (9 atoms, 160 k-points): from 8 s (bands at 110 k-points) to 88 s (bands at 1,729 k-points) on 16 vCPUs, summing to 6.7 min.", "BoltzTraP2, band interpolation and Boltzmann transport, 5 runs (9 atoms): from 5 s (10 bands, 42 irreducible k-points) to 23 s (11 bands, 1,170 irreducible k-points) on 4 vCPUs, summing to 46 s.", "BoltzTraP2, band interpolation and Boltzmann transport (9 atoms, 11 bands, 3,458 irreducible k-points): 69 s on 32 vCPUs (Intel Xeon).", "Together these used 2.5 vCPU-hours."]}}